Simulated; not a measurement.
{"material": "Fm-3m Ag(111) on P-31m Ta₂N(0001)", "family": "joints between two conductors", "design": {"substrate": "Ta2N", "film": "Ag", "fit": 1}, "method": "One abrupt interface between two stoichiometric slabs in vacuum, at 0 K, with the film strained to the substrate. Indices are on the axes of each space group's standard setting. Each crystal was relaxed beforehand in r²SCAN+rVV10 in VASP. The learned potential PET-MAD ranked its faces and endings, and with D3 chose the arrangement, and but for magnetic metals and some other magnets set the film's thinning and inner displacements and each slab's far face, which DFT holds as they are. r²SCAN+rVV10 in our DFT code (PAW, 480 eV, dipole correction) relaxed up to 6 Å on each side of the interface, and the same atoms of each slab alone, for up to three pairs of endings. The values are those of the pair with the highest work of separation less the cost of its two cuts, which is the potential's less what the bare slabs gain in DFT.", "check_against_measurements": {"summary": "The works were compared with published values for 30 pairs. The 6 pairs of solid elements, whose values rest on estimated surface energies, were 0.27 J/m² off (root mean square), but the 24 of a metal on a carbide, nitride or boride, mostly measured as liquid drops and then raised by 28% (the median by which the solid metals' calculated surface energies exceed their liquids' measured surface tensions), were 1.3 J/m² too high on average, and their differences hardly beat predicting none (1.15 against 1.26 J/m²). The work functions of 41 faces, nearly all of elements, were 0.31 eV off, and 0.11 eV too low on average. Works between other compounds, and the distance, are unchecked. About a fifth of the library was added after this comparison: most of its magnets, ordered alloys and semimetals, every crystal of over 24 atoms, and those with Pr, Nd or a noble gas.", "properties": {"work of separation": {"bar": "missed, with an error in a change of 1.18 J/m², against a bar of 0.45 and 1.44 for predicting no change", "least_change_taken_as_resolved": "1.45 J/m²"}, "contact potential": {"bar": "missed, with an error in a change of 0.41 eV, against a bar of 0.30 and 0.82 for predicting no change", "least_change_taken_as_resolved": "0.45 eV"}}}, "warnings": ["Nothing tests how far the two crystals would react in time, or whether this interface could be grown. Other faces, endings or oxygen contents can give very different values."], "substrate": {"formula": "Ta2N", "space_group": "P-31m", "lattice_lengths_A": [5.279, 5.279, 4.923], "face": "(0001)", "cells_in_the_ending": 1, "outer_planes_before_relaxing": "Ta₃, N at 1.2 Å, Ta₃ at 2.4 Å", "on_the_relaxed_bare_face": "each element's outermost atom lies at a depth of 0.0 Å for Ta and 1.1 Å for N", "bare_work_function_eV": 4.92}, "film": {"formula": "Ag", "space_group": "Fm-3m", "lattice_lengths_A": [4.083, 4.083, 4.083], "face": "(111)", "cells_in_the_ending": 1, "outer_planes_before_relaxing": "Ag, Ag at 2.4 Å", "note": "The lattice lengths are the unstrained crystal's, and the bare levels the strained film's.", "bare_work_function_eV": 4.46}, "fit": "13 cells of Ag(111) on 4 of Ta₂N(0001), with [3-41] along [11-20], in 96.5 Å² and 173 atoms; the film is strained by +1.4% and +1.4% in the plane and −0.9% along its normal", "values": {"work_of_separation_J_per_m2": 3.24, "shortest_distance_across_A": 2.7, "contact_potential_eV": -0.46}, "standard_errors": {}, "definitions": {"work_of_separation_J_per_m2": "The energy to part the interface into two relaxed slabs, with the film still strained.", "shortest_distance_across_A": "The shortest distance between an atom of the substrate and one of the film.", "contact_potential_eV": "The film's work function less the substrate's, on the bare faces that join."}, "search": ["the learned potential PET-MAD, with D3's dispersion, relaxed 64 placings of 3 pairs of endings, and has a work of separation of 3.55 J/m² for this one", "Ta₂N ends, before relaxing and in one cell of its face, in Ta₃, N at 1.2 Å, Ta₃ at 2.4 Å"], "other_endings": ["in the same DFT with Ta₂N ending in N, Ta₃ at 1.2 Å, N at 2.5 Å (the cut goes through a plane of N₂, and leaves it partly filled, with N), which ranks 0.92 J/m² behind: contact potential −0.38 eV and work of separation 2.10 J/m², with a bare work function of 4.84 eV for Ta₂N and Ag–N nearest across (its joined cell's furthest atom, of N, moved 0.40 Å)"], "bonding": "shortest distance across 2.70 Å (Ag–Ta, the film's atom first); contacts within 1.17 times their covalent radii and 0.7 Å of both atoms' shortest: Ag–Ta 34.2 per nm² at 2.70–3.33 Å", "structure": {"cell_A": [[10.558, 0.0, 0.0], [-5.279, 9.144, 0.0], [0.0, 0.0, 38.4]], "symbols": "N N Ta Ta Ta N Ta Ta Ta N N Ta Ta Ta N Ta Ta Ta N N Ta Ta Ta N Ta Ta Ta N N Ta Ta Ta N Ta Ta Ta N N Ta Ta Ta N Ta Ta Ta N N Ta Ta Ta N Ta Ta Ta N N Ta Ta Ta N Ta Ta Ta N N Ta Ta Ta N Ta Ta Ta N N Ta Ta Ta N Ta Ta Ta N N Ta Ta Ta N Ta Ta Ta N N Ta Ta Ta N Ta Ta Ta N N Ta Ta Ta N Ta Ta Ta Ag Ag Ag Ag Ag Ag Ag Ag Ag Ag Ag Ag Ag Ag Ag Ag Ag Ag Ag Ag Ag Ag Ag Ag Ag Ag Ag Ag Ag Ag Ag Ag Ag Ag Ag Ag Ag Ag Ag Ag Ag Ag Ag Ag Ag Ag Ag Ag Ag Ag Ag Ag Ag Ag Ag Ag Ag Ag Ag Ag Ag Ag Ag Ag Ag", "substrate_atoms": 108, "positions_from_the_learned_potential_A": [[2.64, 1.53, 6.74], [0.0, 3.05, 6.74], [-0.84, 4.57, 7.69], [-0.9, 1.56, 7.69], [1.74, 3.02, 7.69], [0.0, 0.0, 8.92], [0.88, 4.57, 10.1], [8.8, 3.04, 10.1], [0.88, 1.53, 10.11], [2.64, 1.53, 11.34], [-0.0, 3.05, 11.34], [-0.88, 4.57, 12.6], [-0.88, 1.52, 12.6], [1.76, 3.05, 12.6], [0.0, 0.0, 13.81], [0.88, 4.56, 15.03], [-1.76, 3.05, 15.03], [0.87, 1.52, 15.03], [2.63, 1.51, 16.27], [0.0, 3.05, 16.29], [-0.86, 4.59, 17.54], [9.65, 1.52, 17.53], [1.77, 3.02, 17.55], [10.53, 0.03, 18.72], [0.84, 4.55, 19.92], [-1.7, 3.04, 19.92], [0.85, 1.59, 19.92], [0.0, 6.1, 6.74], [-2.64, 7.62, 6.74], [1.8, 0.0, 7.69], [-3.54, 6.13, 7.69], [-0.9, 7.59, 7.69], [-2.64, 4.58, 8.92], [-1.76, 9.14, 10.1], [6.16, 7.62, 10.1], [-1.76, 6.1, 10.11], [0.0, 6.1, 11.34], [-2.64, 7.62, 11.34], [1.76, -0.0, 12.6], [-3.52, 6.1, 12.6], [-0.88, 7.62, 12.6], [-2.64, 4.57, 13.81], [-1.76, 9.14, 15.01], [6.15, 7.62, 15.01], [-1.76, 6.09, 15.02], [0.01, 6.1, 16.27], [-2.65, 7.63, 16.26], [-3.55, 9.13, 17.52], [-3.51, 6.08, 17.49], [-0.87, 7.64, 17.49], [-2.6, 4.58, 18.71], [3.41, 0.23, 19.86], [6.11, 7.61, 19.96], [-1.9, 6.25, 19.92], [7.92, 1.53, 6.74], [5.28, 3.05, 6.74], [4.44, 4.57, 7.69], [4.38, 1.56, 7.69], [7.02, 3.02, 7.69], [5.28, 0.0, 8.92], [6.16, 4.57, 10.1], [3.52, 3.04, 10.1], [6.16, 1.53, 10.11], [7.92, 1.53, 11.34], [5.28, 3.05, 11.34], [4.4, 4.57, 12.6], [4.4, 1.52, 12.6], [7.04, 3.05, 12.6], [5.28, -0.0, 13.81], [6.16, 4.57, 15.01], [3.51, 3.04, 15.02], [6.16, 1.52, 15.02], [7.9, 1.53, 16.27], [5.29, 3.05, 16.26], [4.38, 4.56, 17.49], [4.41, 1.49, 17.48], [7.04, 3.07, 17.53], [5.27, 0.0, 18.76], [6.19, 4.65, 19.97], [3.78, 3.12, 19.91], [6.39, 1.48, 19.87], [5.28, 6.1, 6.74], [2.64, 7.62, 6.74], [7.08, 0.0, 7.69], [1.74, 6.13, 7.69], [4.38, 7.59, 7.69], [2.64, 4.58, 8.92], [3.52, 9.14, 10.1], [0.88, 7.62, 10.1], [3.52, 6.1, 10.11], [5.28, 6.1, 11.34], [2.64, 7.62, 11.34], [7.04, -0.0, 12.6], [1.76, 6.1, 12.6], [4.4, 7.62, 12.6], [2.64, 4.57, 13.81], [8.8, 0.0, 15.02], [0.88, 7.61, 15.01], [3.52, 6.09, 15.02], [5.28, 6.1, 16.27], [2.63, 7.61, 16.27], [1.72, 9.14, 17.48], [1.78, 6.07, 17.52], [4.39, 7.63, 17.5], [2.64, 4.54, 18.73], [3.44, 8.94, 19.92], [0.72, 7.45, 19.88], [3.57, 6.07, 19.96], [3.3, 4.02, 31.66], [4.92, 4.49, 29.33], [4.52, 2.85, 27.01], [3.27, 3.98, 24.67], [4.81, 4.53, 22.38], [4.11, 1.21, 31.66], [5.74, 1.68, 29.33], [5.33, 0.03, 27.01], [4.06, 1.16, 24.69], [5.45, 1.77, 22.38], [1.27, 1.91, 31.66], [2.89, 2.38, 29.33], [2.49, 0.74, 27.01], [1.24, 1.88, 24.68], [2.7, 2.25, 22.29], [-0.35, 7.54, 31.66], [1.27, 8.01, 29.33], [0.87, 6.36, 27.01], [-0.28, 7.51, 24.69], [1.48, 8.24, 22.35], [-3.2, 8.24, 31.66], [-1.57, 8.71, 29.33], [-1.98, 7.07, 27.01], [-3.18, 8.21, 24.68], [-1.42, 8.45, 22.36], [4.52, 8.94, 31.66], [0.86, 0.27, 29.33], [5.74, 7.77, 27.01], [4.49, 8.98, 24.66], [0.91, 0.15, 22.34], [0.46, 4.72, 31.66], [2.08, 5.19, 29.33], [1.68, 3.55, 27.01], [0.5, 4.71, 24.69], [2.14, 5.26, 22.34], [-2.38, 5.43, 31.66], [-0.76, 5.9, 29.33], [-1.16, 4.25, 27.01], [-2.34, 5.43, 24.67], [-0.57, 5.81, 22.32], [5.33, 6.13, 31.66], [-3.6, 6.6, 29.33], [6.55, 4.96, 27.01], [5.34, 6.14, 24.69], [-3.54, 6.52, 22.38], [2.49, 6.83, 31.66], [4.11, 7.3, 29.33], [3.71, 5.66, 27.01], [2.52, 6.85, 24.67], [4.19, 7.38, 22.36], [8.99, 2.61, 31.66], [0.05, 3.08, 29.33], [-0.35, 1.44, 27.01], [8.98, 2.65, 24.69], [0.05, 3.09, 22.34], [6.14, 3.32, 31.66], [7.77, 3.79, 29.33], [7.36, 2.14, 27.01], [6.11, 3.34, 24.69], [7.66, 3.82, 22.34], [6.96, 0.5, 31.66], [8.58, 0.97, 29.33], [2.9, 8.47, 27.01], [6.94, 0.58, 24.68], [8.58, 1.19, 22.3]], "relaxed_positions_A": [[2.64, 1.53, 6.74], [0.0, 3.05, 6.74], [-0.84, 4.57, 7.69], [-0.9, 1.56, 7.69], [1.74, 3.02, 7.69], [0.0, 0.0, 8.92], [0.88, 4.57, 10.1], [8.8, 3.04, 10.1], [0.88, 1.53, 10.11], [2.64, 1.53, 11.34], [-0.0, 3.05, 11.34], [-0.88, 4.57, 12.6], [-0.88, 1.52, 12.6], [1.76, 3.05, 12.6], [0.0, 0.0, 13.81], [0.88, 4.57, 15.03], [-1.76, 3.05, 15.03], [0.88, 1.53, 15.02], [2.63, 1.52, 16.27], [0.0, 3.05, 16.28], [-0.87, 4.59, 17.52], [9.66, 1.52, 17.52], [1.77, 3.04, 17.53], [10.53, 0.02, 18.74], [0.81, 4.54, 19.9], [-1.67, 3.01, 19.91], [0.86, 1.62, 19.89], [0.0, 6.1, 6.74], [-2.64, 7.62, 6.74], [1.8, 0.0, 7.69], [-3.54, 6.13, 7.69], [-0.9, 7.59, 7.69], [-2.64, 4.58, 8.92], [-1.76, 9.14, 10.1], [6.16, 7.62, 10.1], [-1.76, 6.1, 10.11], [0.0, 6.1, 11.34], [-2.64, 7.62, 11.34], [1.76, 0.0, 12.6], [-3.52, 6.1, 12.6], [-0.88, 7.62, 12.6], [-2.64, 4.57, 13.81], [-1.77, 9.14, 15.01], [6.16, 7.62, 15.01], [-1.75, 6.1, 15.01], [0.01, 6.1, 16.27], [-2.64, 7.62, 16.26], [-3.53, 9.15, 17.51], [-3.51, 6.1, 17.49], [-0.88, 7.64, 17.5], [-2.61, 4.58, 18.73], [3.4, 0.19, 19.87], [6.11, 7.56, 19.91], [-1.86, 6.24, 19.91], [7.92, 1.53, 6.74], [5.28, 3.05, 6.74], [4.44, 4.57, 7.69], [4.38, 1.56, 7.69], [7.02, 3.02, 7.69], [5.28, 0.0, 8.92], [6.16, 4.57, 10.1], [3.52, 3.04, 10.1], [6.16, 1.53, 10.11], [7.92, 1.53, 11.34], [5.28, 3.05, 11.34], [4.4, 4.57, 12.6], [4.4, 1.52, 12.6], [7.04, 3.05, 12.6], [5.28, 0.0, 13.81], [6.16, 4.57, 15.01], [3.52, 3.05, 15.02], [6.16, 1.53, 15.01], [7.91, 1.53, 16.26], [5.29, 3.05, 16.26], [4.4, 4.58, 17.49], [4.42, 1.51, 17.49], [7.04, 3.06, 17.52], [5.27, 0.0, 18.77], [6.17, 4.61, 19.94], [3.75, 3.07, 19.88], [6.38, 1.52, 19.88], [5.28, 6.1, 6.74], [2.64, 7.62, 6.74], [7.08, 0.0, 7.69], [1.74, 6.13, 7.69], [4.38, 7.59, 7.69], [2.64, 4.58, 8.92], [3.52, 9.14, 10.1], [0.88, 7.62, 10.1], [3.52, 6.1, 10.11], [5.28, 6.1, 11.34], [2.64, 7.62, 11.34], [7.04, 0.0, 12.6], [1.76, 6.1, 12.6], [4.4, 7.62, 12.6], [2.64, 4.57, 13.81], [8.8, 0.01, 15.01], [0.88, 7.62, 15.01], [3.52, 6.1, 15.0], [5.28, 6.1, 16.25], [2.64, 7.62, 16.25], [1.73, 9.14, 17.49], [1.77, 6.09, 17.52], [4.4, 7.63, 17.49], [2.64, 4.55, 18.73], [3.42, 8.94, 19.88], [0.76, 7.44, 19.87], [3.58, 6.07, 19.95], [3.29, 4.03, 31.66], [4.91, 4.5, 29.33], [4.51, 2.86, 27.0], [3.26, 3.99, 24.66], [4.76, 4.53, 22.34], [4.1, 1.22, 31.66], [5.72, 1.69, 29.33], [5.32, 0.05, 27.0], [4.04, 1.17, 24.7], [5.44, 1.75, 22.4], [1.26, 1.92, 31.66], [2.88, 2.39, 29.33], [2.48, 0.75, 27.0], [1.23, 1.89, 24.68], [2.71, 2.27, 22.3], [-0.37, 7.55, 31.66], [1.25, 8.02, 29.33], [0.85, 6.38, 27.0], [-0.28, 7.52, 24.7], [1.44, 8.22, 22.38], [-3.21, 8.25, 31.66], [-1.59, 8.72, 29.33], [-1.99, 7.08, 27.0], [-3.2, 8.2, 24.67], [-1.45, 8.44, 22.38], [4.51, 8.96, 31.66], [0.85, 0.28, 29.33], [5.72, 7.78, 27.0], [4.5, 8.99, 24.65], [0.96, 0.13, 22.3], [0.44, 4.74, 31.66], [2.07, 5.21, 29.33], [1.66, 3.56, 27.0], [0.49, 4.71, 24.69], [2.1, 5.3, 22.32], [-2.4, 5.44, 31.66], [-0.78, 5.91, 29.33], [-1.18, 4.27, 27.0], [-2.35, 5.43, 24.67], [-0.62, 5.79, 22.33], [5.32, 6.14, 31.66], [-3.62, 6.61, 29.33], [6.54, 4.97, 27.0], [5.33, 6.14, 24.66], [-3.57, 6.47, 22.34], [2.47, 6.85, 31.66], [4.1, 7.32, 29.33], [3.69, 5.67, 27.0], [2.52, 6.86, 24.67], [4.19, 7.41, 22.33], [8.97, 2.63, 31.66], [0.04, 3.1, 29.33], [-0.37, 1.45, 27.0], [8.97, 2.66, 24.68], [0.03, 3.06, 22.33], [6.13, 3.33, 31.66], [7.75, 3.8, 29.33], [7.35, 2.16, 27.0], [6.1, 3.36, 24.69], [7.62, 3.77, 22.32], [6.94, 0.52, 31.66], [8.56, 0.99, 29.33], [2.88, 8.49, 27.0], [6.95, 0.59, 24.69], [8.57, 1.15, 22.3]], "largest_force_eV_per_A": 0.039}, "run_times": ["structure search with the learned potential PET-MAD and D3 (173 atoms): 342 s on 16 vCPUs (AMD EPYC).", "r²SCAN+rVV10 relaxation of a slab in our DFT code, 5 runs (65 to 173 atoms): 64 to 877 s each on 16 vCPUs (AMD EPYC, Intel Xeon).", "r²SCAN+rVV10 single point of a slab in our DFT code, 2 runs (173 atoms): 402 to 701 s each on 60 vCPUs (AMD EPYC, Intel Xeon).", "r²SCAN+rVV10 single point of a slab in our DFT code, 3 runs (65 to 108 atoms): 64 to 135 s each on 16 vCPUs (AMD EPYC)."]}